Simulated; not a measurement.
{"formula": "SrPaMo2O8", "space_group": "I-4", "property": "effective masses", "method": {"name": "r²SCAN+U without spin–orbit coupling or phonons, as the bare bands' conductivity masses, averaged over each edge's carriers at 300 K", "program": "The DFT code and BoltzTraP2 26.3.1"}, "notes": ["A carrier's mass is the harmonic mean over directions.", "The distance to the next band is the least at one k-point, among the states within 0.1 eV of the edge.", "A density-of-states mass is that of one band with both spins which would hold as many carriers.", "The moments are held in their order, which a real crystal may have lost at 300 K. Another order, even of nearly the same energy, can halve or double a heavy mass.", "These masses can depend strongly on the U, and with the same U two codes differed by a quarter in one of our tests. Real carriers in such a crystal may hop as small polarons, which are left out.", "In reality an actinide's 5f bands are much changed by spin–orbit coupling and by correlation, which are left out, so the figures for any edge that is made of them are only a rough guide.", "Coordinates of k are in the reciprocal axes of the conventional cell.", "The remaining notes are on the crystal's structure and ground state.", "Few compounds of Pa have been made, so a missing competing phase is likelier than usual.", "The gap in r²SCAN+U may be too narrow, but a U on Mo or W can also open a gap in a crystal that is really a metal.", "r²SCAN+U can choose the wrong magnetic order, or give one to a crystal that really has none."], "caution": "Some of these results are doubtful; see the notes after them.", "structure": {"cell": {"a": 5.29, "c": 11.297}, "sites": [["Sr", "2a", 0, 0, 0], ["Pa", "2c", 0, 0.5, 0.25], ["Mo", "2b", 0, 0, 0.5], ["Mo", "2d", 0, 0.5, 0.75], ["O", "8g", 0.1639, 0.2455, 0.4123], ["O", "8g", 0.1972, 0.7592, 0.8274]], "relaxed_in": "r²SCAN+U (U = 2.7 eV on Mo)", "starting_structure": "a calculated one from the Alexandria database"}, "values": {"electron_mass_mₑ": 7.4, "electron_masses_by_direction_mₑ": {"in the ab plane": 10, "along c": 4.7}, "electron_density_of_states_mass_mₑ": 8.8, "effective_density_of_conduction_states_at_300_K_per_cm3": 6.5e+20, "conduction_bottom_at": "near k = (0.22, 0.1, 0)", "distance_to_the_next_conduction_band_of_its_spin_eV": 0.23, "distance_to_the_conduction_bottom_of_the_other_spin_eV": 0.33, "hole_mass_mₑ": 5.1, "hole_masses_by_direction_mₑ": {"in the ab plane": 3.8, "along c": 16}, "hole_density_of_states_mass_mₑ": 8.3, "effective_density_of_valence_states_at_300_K_per_cm3": 6e+20, "valence_top_at": "zone-boundary point k = (0.5, 0, 0.5)", "distance_to_the_next_valence_band_of_its_spin_eV": 0.08, "distance_to_the_valence_top_of_the_other_spin_eV": 2.26}, "ground_state": {"method": "r²SCAN+U", "program": "dft", "energy_above_hull_meV_per_atom": 177, "magnetic_order": "ferromagnetic"}, "notes_on_the_results": {"notes": ["HSE06 puts the conduction bottom near k = (0.01, 0.35, 1), so the electrons' masses may differ from these."], "on_the_method": {"known_error": "We have no test on magnets or on bands as narrow as its electrons' and holes', whose masses depend strongly on the functional and the U, and whose real carriers often hop as small polarons."}}, "run_times": {"this_property": ["r²SCAN+U single point with band energies, 5 runs (12 atoms, 256 k-points, spin-polarised): from 41 s (bands at 67 k-points) to 98 s (bands at 320 k-points) on 16 vCPUs (Intel Xeon), summing to 5.5 min.", "r²SCAN+U single point with band energies (12 atoms, 256 k-points, bands at 2 k-points, spin-polarised): 1.8 min on 4 vCPUs (Intel Xeon).", "BoltzTraP2, band interpolation and Boltzmann transport (12 atoms, 7 bands, 390 irreducible k-points): 8 s on 4 vCPUs (Intel Xeon).", "Together these used 96 vCPU-minutes."]}}